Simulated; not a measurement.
{"formula": "CoNi2P", "space_group": "Pnma", "property": "orbital make-up of the electronic states", "method": {"name": "r²SCAN, with Löwdin's projections of the states", "program": "our DFT code", "known_error": "In our tests on 61 crystals, our DFT code and VASP agreed within 0.05 eV on a centre and 1 point on a share nine times in ten, but another choice of orbitals often changes a share by 10 to 60% of itself, and typically moves a centre by 0.1 eV, or by 0.3 for an early metal's d and 0.7 for a metal's p."}, "notes": ["Our DFT code projects the states on free atoms' orbitals, made orthogonal by Löwdin's method, and our own script averages over energy, so counts and shares are approximate.", "A shell's centre is the mean energy of the middle 80% of its filled states, over all its element's atoms, and its marks are the means around their 10% and 90% points. Its count includes its share of the bonds, so a formally empty shell has one too.", "Energies are from the Fermi level, and states are counted down to −12 eV, or −17 for P 3p. A shell may have gaps between its marks, so its centre is a mean and needn't be a level. Weight in a distant band can pull a mark far out, and the centre too.", "Densities of states are of both spins, and are converged to about 5%, except beside narrow peaks and in dips. Those at the Fermi level are averaged over about 0.1 eV, so beside a steep edge they take in its tail.", "The rest of the states lies in shells that aren't named, such as most elements' outer s, or in no orbital, as between the atoms. Most metals' empty p shells aren't projected on, so their neighbours' counts and shares take in part of that weight.", "The remaining notes are on the crystal's structure and ground state.", "r²SCAN puts the magnetic metals Cr, Fe and Co too low in energy beside many of their compounds, so one that has been made can seem unstable, most of all where that element is among its competing phases.", "r²SCAN can give a metal moments that are too large, or that the real one lacks, and can choose the wrong order."], "structure": {"cell": {"a": 6.15, "b": 6.541, "c": 4.367}, "sites": [["Co", "4c", 0.0242, 0.25, 0.1004], ["Ni", "8d", 0.176, 0.0593, 0.612], ["P", "4c", 0.3782, 0.25, 0.9202]], "relaxed_in": "r²SCAN", "starting_structure": "a calculated one from the Alexandria database"}, "values": {"filled_shells": {"Co 3d": {"electrons_per_atom": 7.8, "centre_eV": -2.41, "lower_mark_eV": -4.6, "upper_mark_eV": -0.7}, "Ni 3d": {"electrons_per_atom": 8.9, "centre_eV": -2.42, "lower_mark_eV": -4.6, "upper_mark_eV": -0.9}, "P 3p": {"electrons_per_atom": 3.9, "centre_eV": -6.19, "lower_mark_eV": -8.0, "upper_mark_eV": -2.6}}, "states_at_the_fermi_level_per_eV_per_atom": 0.38, "mean_states_per_eV_per_atom_in_ranges_from_the_fermi_level": {"−1.5 to 0 eV": 1.26, "−0.3 to 0 eV": 0.44, "0 to 0.3 eV": 0.46, "0 to 1.5 eV": 0.54}, "shares_at_the_fermi_level_percent": {"Ni 3d": 42, "Co 3d": 33, "P 3p": 13, "the rest": 12}, "states_at_the_fermi_level_per_eV_per_atom_of_its_element": {"Co 3d": 0.5, "Ni 3d": 0.32, "P 3p": 0.19}}, "ground_state": {"method": "r²SCAN", "program": "our DFT code", "energy_above_hull_meV_per_atom": 88, "magnetic_order": "ferromagnetic"}, "notes_on_the_results": {"notes": ["Within 1.5 eV of the Fermi level the density of states, per eV and atom and averaged over about 0.1 eV, is highest (2.21) at −1.35 eV. Within 1.5 eV of the Fermi level it is lowest (0.38) at the Fermi level."]}, "run_times": {"this_property": ["Our DFT code, r²SCAN single point with density of states (16 atoms, 288 k-points, 1,650-point k-mesh for the density of states, spin-polarised): 3.1 min on 16 vCPUs (Intel Xeon)."]}}